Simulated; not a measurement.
{"material": "amorphous Al₀.₇Ti₀.₃O₁.₂N₀.₃ on GaN", "family": "amorphous insulators on GaN and silicon carbide", "design": {"channel": "GaN", "host": "Al", "guest": "Ti", "share": 0.3, "nitrogen": 0.2}, "what": "one periodic stack of amorphous Al₀.₇Ti₀.₃O₁.₂N₀.₃ and GaN(0001), with two interfaces", "formula": "Al35Ga120Ti15H18N137O66", "method": "Quenched from the melt with the learned potential PET-MAD, and partly relaxed in r²SCAN with the channel's inner planes held. The barriers use this stack's line-up, HSE06 edges for the channel, and dielectric-dependent PBE0 edges for the vibrating glass. The channel is two mirrored halves, whose backs are capped with hydrogen and face each other across a gap.", "check_against_measurements": {"summary": "Barriers for holes were compared with 18 photoemission values from three groups, mostly of simple oxides on GaN. A change of insulator within one group's values was 0.63 eV off, against 1.03 eV for predicting no change, but among the metal oxides alone it was hardly better than predicting no change. Barriers for electrons failed the same check (1.6 eV off, no better than no change), and oxynitrides, the interface's own dipole and the other properties are unchecked.", "properties": {"barrier for holes": {"bar": "missed, with an error in a change of 0.63 eV, where 0.5 was allowed and predicting no change gives 1.03", "least_change_taken_as_resolved": "0.65 eV"}}, "failed": {"barrier for electrons": "an error in a change of 1.63 eV, against a bar of 0.50 and 1.60 for predicting no change"}}, "known_limit": "Against 12 measured cases on GaN and SiC, ten of this method's conduction edges were within about 0.8 eV, as often high as low. MgO's was about 3 eV too low, and that of an oxide of Al and Ti 1.5 eV too high. So a change in the barrier for electrons between insulators was no better than predicting none.", "caveats": ["By our own rule, a cell is partly crystallised if its cations' strongest Bragg peak is over half a perfect crystal's. Glassy ones have 0.15 to 0.4 of it, and some lie between.", "The hybrid's gaps of these glasses can miss those of real films by about 2 eV either way. Silica's is 9.9 eV against a measured 8.9 (Afanas'ev and Stesmans, 2000), and MgO's barriers on GaN are 2.3 eV for holes and 0.1 for electrons, against a measured 1.2 and 2.8 (Supardan and colleagues, 2019)."], "why_null": "On GaN, this method put the conduction edge about 3 eV too low for MgO, and 1.5 eV too high for an oxide of Al and Ti, so it gives no barrier for electrons for insulators like those.", "against_photoemission": "This very pair wasn't compared. In the check's Al₀.₆₄Ti₀.₃₆O₁.₆₈ on GaN, the insulator's conduction edge over the channel's valence edge is 1.55 eV above one group's measured value, and the barrier for holes is 0.66 eV above one group's measured value. Nitrogen moves the valence edge, and this design may miss by another amount.", "quench_ps": 13.8, "partly_crystallised": false, "strongest_bragg_peak_of_the_cations": 0.291, "barriers_ev": {"electrons": null, "holes": 0.465}, "r2scan_gap_at_one_k_point_ev": 1.483, "largest_force_left_ev_angstrom": 0.39, "structure_from_learned_potential": {"lattice_angstrom": [[9.567, 5.524, 0.0], [-9.567, 5.524, 0.0], [0.0, 0.0, 45.539]], "sites_fractional": [["Ga", 0.0005, 0.5062, 0.6155], ["Ga", 0.1633, 0.8411, 0.6186], ["Ga", 0.9977, 0.0065, 0.6126], ["Ga", 0.1682, 0.3395, 0.6137], ["Ga", 0.3357, 0.6689, 0.6173], ["Ga", 0.3317, 0.1711, 0.6151], ["Ga", 0.4989, 0.5033, 0.6178], ["Ga", 0.6697, 0.8441, 0.6142], ["Ga", 0.499, 0.0045, 0.6134], ["Ga", 0.6662, 0.3355, 0.6179], ["Ga", 0.8323, 0.6736, 0.6193], ["Ga", 0.839, 0.1782, 0.6129], ["N", 0.1703, 0.675, 0.6036], ["N", 0.3304, 0.0031, 0.602], ["N", 0.166, 0.1722, 0.6006], ["N", 0.3357, 0.5054, 0.6017], ["N", 0.4983, 0.8358, 0.6014], ["N", 0.5003, 0.3375, 0.6026], ["N", 0.6675, 0.6729, 0.6033], ["N", 0.8328, 0.0083, 0.5997], ["N", 0.6677, 0.171, 0.6012], ["N", 0.8318, 0.5064, 0.6035], ["N", 0.9961, 0.8361, 0.6019], ["N", 0.0053, 0.3451, 0.6001], ["Ga", 0.1678, 0.6683, 0.5601], ["Ga", 0.3318, 0.9997, 0.5591], ["Ga", 0.1669, 0.1675, 0.5582], ["Ga", 0.3345, 0.5014, 0.5591], ["Ga", 0.4993, 0.8329, 0.5588], ["Ga", 0.5005, 0.3341, 0.5597], ["Ga", 0.6674, 0.6671, 0.5599], ["Ga", 0.8329, 0.0006, 0.5578], ["Ga", 0.6668, 0.1677, 0.5587], ["Ga", 0.8327, 0.5009, 0.56], ["Ga", 0.9992, 0.8323, 0.5593], ["Ga", 0.0012, 0.3354, 0.558], ["N", 0.0, 0.5, 0.545], ["N", 0.1667, 0.8333, 0.545], ["N", 0.0, 0.0, 0.545], ["N", 0.1667, 0.3333, 0.545], ["N", 0.3333, 0.6667, 0.545], ["N", 0.3333, 0.1667, 0.545], ["N", 0.5, 0.5, 0.545], ["N", 0.6667, 0.8333, 0.545], ["N", 0.5, 0.0, 0.545], ["N", 0.6667, 0.3333, 0.545], ["N", 0.8333, 0.6667, 0.545], ["N", 0.8333, 0.1667, 0.545], ["Ga", 0.0, 0.5, 0.5021], ["Ga", 0.1667, 0.8333, 0.5021], ["Ga", 0.0, 0.0, 0.5021], ["Ga", 0.1667, 0.3333, 0.5021], ["Ga", 0.3333, 0.6667, 0.5021], ["Ga", 0.3333, 0.1667, 0.5021], ["Ga", 0.5, 0.5, 0.5021], ["Ga", 0.6667, 0.8333, 0.5021], ["Ga", 0.5, 0.0, 0.5021], ["Ga", 0.6667, 0.3333, 0.5021], ["Ga", 0.8333, 0.6667, 0.5021], ["Ga", 0.8333, 0.1667, 0.5021], ["N", 0.1667, 0.6667, 0.488], ["N", 0.3333, 1.0, 0.488], ["N", 0.1667, 0.1667, 0.488], ["N", 0.3333, 0.5, 0.488], ["N", 0.5, 0.8333, 0.488], ["N", 0.5, 0.3333, 0.488], ["N", 0.6667, 0.6667, 0.488], ["N", 0.8333, 1.0, 0.488], ["N", 0.6667, 0.1667, 0.488], ["N", 0.8333, 0.5, 0.488], ["N", 0.0, 0.8333, 0.488], ["N", 1.0, 0.3333, 0.488], ["Ga", 0.1667, 0.6667, 0.445], ["Ga", 0.3333, 1.0, 0.445], ["Ga", 0.1667, 0.1667, 0.445], ["Ga", 0.3333, 0.5, 0.445], ["Ga", 0.5, 0.8333, 0.445], ["Ga", 0.5, 0.3333, 0.445], ["Ga", 0.6667, 0.6667, 0.445], ["Ga", 0.8333, 1.0, 0.445], ["Ga", 0.6667, 0.1667, 0.445], ["Ga", 0.8333, 0.5, 0.445], ["Ga", 0.0, 0.8333, 0.445], ["Ga", 1.0, 0.3333, 0.445], ["N", 0.0, 0.5, 0.431], ["N", 0.1667, 0.8333, 0.431], ["N", 0.0, 0.0, 0.431], ["N", 0.1667, 0.3333, 0.431], ["N", 0.3333, 0.6667, 0.431], ["N", 0.3333, 0.1667, 0.431], ["N", 0.5, 0.5, 0.431], ["N", 0.6667, 0.8333, 0.431], ["N", 0.5, 0.0, 0.431], ["N", 0.6667, 0.3333, 0.431], ["N", 0.8333, 0.6667, 0.431], ["N", 0.8333, 0.1667, 0.431], ["Ga", 0.0, 0.5, 0.388], ["Ga", 0.1667, 0.8333, 0.388], ["Ga", 0.0, 0.0, 0.388], ["Ga", 0.1667, 0.3333, 0.388], ["Ga", 0.3333, 0.6667, 0.388], ["Ga", 0.3333, 0.1667, 0.388], ["Ga", 0.5, 0.5, 0.388], ["Ga", 0.6667, 0.8333, 0.388], ["Ga", 0.5, 0.0, 0.388], ["Ga", 0.6667, 0.3333, 0.388], ["Ga", 0.8333, 0.6667, 0.388], ["Ga", 0.8333, 0.1667, 0.388], ["N", 0.1667, 0.6667, 0.3739], ["N", 0.3333, 1.0, 0.3739], ["N", 0.1667, 0.1667, 0.3739], ["N", 0.3333, 0.5, 0.3739], ["N", 0.5, 0.8333, 0.3739], ["N", 0.5, 0.3333, 0.3739], ["N", 0.6667, 0.6667, 0.3739], ["N", 0.8333, 1.0, 0.3739], ["N", 0.6667, 0.1667, 0.3739], ["N", 0.8333, 0.5, 0.3739], ["N", 0.0, 0.8333, 0.3739], ["N", 1.0, 0.3333, 0.3739], ["H", 0.3333, 1.0, 0.3515], ["H", 0.1667, 0.1667, 0.3515], ["H", 0.3333, 0.5, 0.3515], ["H", 0.5, 0.8333, 0.3515], ["H", 0.6667, 0.6667, 0.3515], ["H", 0.6667, 0.1667, 0.3515], ["H", 0.8333, 0.5, 0.3515], ["H", 0.0, 0.8333, 0.3515], ["H", 1.0, 0.3333, 0.3515], ["Ga", 0.0072, 0.4974, 0.0027], ["Ga", 0.1752, 0.8322, 0.0001], ["Ga", 0.0122, 0.0004, 0.0013], ["Ga", 0.1712, 0.3249, 0.9954], ["Ga", 0.3446, 0.6705, 0.998], ["Ga", 0.3387, 0.1677, 0.0022], ["Ga", 0.4949, 0.5, 0.9952], ["Ga", 0.6788, 0.8319, 0.9999], ["Ga", 0.5055, 0.0015, 0.0033], ["Ga", 0.6728, 0.3361, 0.0033], ["Ga", 0.844, 0.6664, 0.9995], ["Ga", 0.837, 0.1639, 0.0017], ["N", 0.1754, 0.6653, 0.0139], ["N", 0.3361, 0.9985, 0.0154], ["N", 0.1727, 0.1655, 0.0154], ["N", 0.3325, 0.4992, 0.0124], ["N", 0.5111, 0.835, 0.014], ["N", 0.505, 0.3395, 0.0131], ["N", 0.6706, 0.6596, 0.0122], ["N", 0.8425, 0.0, 0.014], ["N", 0.6723, 0.1677, 0.0158], ["N", 0.8402, 0.5014, 0.0149], ["N", 0.0075, 0.8308, 0.0146], ["N", 0.0058, 0.3292, 0.0133], ["Ga", 0.1688, 0.6669, 0.057], ["Ga", 0.3327, 0.9996, 0.0578], ["Ga", 0.1671, 0.1674, 0.0574], ["Ga", 0.3328, 0.4994, 0.0556], ["Ga", 0.5011, 0.8325, 0.057], ["Ga", 0.5002, 0.3355, 0.0568], ["Ga", 0.6663, 0.6644, 0.056], ["Ga", 0.8343, 0.9996, 0.0572], ["Ga", 0.6675, 0.1666, 0.0582], ["Ga", 0.8345, 0.5012, 0.0578], ["Ga", 0.001, 0.8329, 0.0572], ["Ga", 0.002, 0.3325, 0.0567], ["N", 0.0, 0.5, 0.0711], ["N", 0.1667, 0.8333, 0.0711], ["N", 0.0, 0.0, 0.0711], ["N", 0.1667, 0.3333, 0.0711], ["N", 0.3333, 0.6667, 0.0711], ["N", 0.3333, 0.1667, 0.0711], ["N", 0.5, 0.5, 0.0711], ["N", 0.6667, 0.8333, 0.0711], ["N", 0.5, 0.0, 0.0711], ["N", 0.6667, 0.3333, 0.0711], ["N", 0.8333, 0.6667, 0.0711], ["N", 0.8333, 0.1667, 0.0711], ["Ga", 0.0, 0.5, 0.1141], ["Ga", 0.1667, 0.8333, 0.1141], ["Ga", 0.0, 0.0, 0.1141], ["Ga", 0.1667, 0.3333, 0.1141], ["Ga", 0.3333, 0.6667, 0.1141], ["Ga", 0.3333, 0.1667, 0.1141], ["Ga", 0.5, 0.5, 0.1141], ["Ga", 0.6667, 0.8333, 0.1141], ["Ga", 0.5, 0.0, 0.1141], ["Ga", 0.6667, 0.3333, 0.1141], ["Ga", 0.8333, 0.6667, 0.1141], ["Ga", 0.8333, 0.1667, 0.1141], ["N", 0.1667, 0.6667, 0.1281], ["N", 0.3333, 1.0, 0.1281], ["N", 0.1667, 0.1667, 0.1281], ["N", 0.3333, 0.5, 0.1281], ["N", 0.5, 0.8333, 0.1281], ["N", 0.5, 0.3333, 0.1281], ["N", 0.6667, 0.6667, 0.1281], ["N", 0.8333, 1.0, 0.1281], ["N", 0.6667, 0.1667, 0.1281], ["N", 0.8333, 0.5, 0.1281], ["N", 0.0, 0.8333, 0.1281], ["N", 1.0, 0.3333, 0.1281], ["Ga", 0.1667, 0.6667, 0.1711], ["Ga", 0.3333, 1.0, 0.1711], ["Ga", 0.1667, 0.1667, 0.1711], ["Ga", 0.3333, 0.5, 0.1711], ["Ga", 0.5, 0.8333, 0.1711], ["Ga", 0.5, 0.3333, 0.1711], ["Ga", 0.6667, 0.6667, 0.1711], ["Ga", 0.8333, 1.0, 0.1711], ["Ga", 0.6667, 0.1667, 0.1711], ["Ga", 0.8333, 0.5, 0.1711], ["Ga", 0.0, 0.8333, 0.1711], ["Ga", 1.0, 0.3333, 0.1711], ["N", 0.0, 0.5, 0.1852], ["N", 0.1667, 0.8333, 0.1852], ["N", 0.0, 0.0, 0.1852], ["N", 0.1667, 0.3333, 0.1852], ["N", 0.3333, 0.6667, 0.1852], ["N", 0.3333, 0.1667, 0.1852], ["N", 0.5, 0.5, 0.1852], ["N", 0.6667, 0.8333, 0.1852], ["N", 0.5, 0.0, 0.1852], ["N", 0.6667, 0.3333, 0.1852], ["N", 0.8333, 0.6667, 0.1852], ["N", 0.8333, 0.1667, 0.1852], ["Ga", 0.0, 0.5, 0.2281], ["Ga", 0.1667, 0.8333, 0.2281], ["Ga", 0.0, 0.0, 0.2281], ["Ga", 0.1667, 0.3333, 0.2281], ["Ga", 0.3333, 0.6667, 0.2281], ["Ga", 0.3333, 0.1667, 0.2281], ["Ga", 0.5, 0.5, 0.2281], ["Ga", 0.6667, 0.8333, 0.2281], ["Ga", 0.5, 0.0, 0.2281], ["Ga", 0.6667, 0.3333, 0.2281], ["Ga", 0.8333, 0.6667, 0.2281], ["Ga", 0.8333, 0.1667, 0.2281], ["N", 0.1667, 0.6667, 0.2422], ["N", 0.3333, 1.0, 0.2422], ["N", 0.1667, 0.1667, 0.2422], ["N", 0.3333, 0.5, 0.2422], ["N", 0.5, 0.8333, 0.2422], ["N", 0.5, 0.3333, 0.2422], ["N", 0.6667, 0.6667, 0.2422], ["N", 0.8333, 1.0, 0.2422], ["N", 0.6667, 0.1667, 0.2422], ["N", 0.8333, 0.5, 0.2422], ["N", 0.0, 0.8333, 0.2422], ["N", 1.0, 0.3333, 0.2422], ["H", 0.3333, 1.0, 0.2646], ["H", 0.1667, 0.1667, 0.2646], ["H", 0.3333, 0.5, 0.2646], ["H", 0.5, 0.8333, 0.2646], ["H", 0.6667, 0.6667, 0.2646], ["H", 0.6667, 0.1667, 0.2646], ["H", 0.8333, 0.5, 0.2646], ["H", 0.0, 0.8333, 0.2646], ["H", 1.0, 0.3333, 0.2646], ["O", 0.1953, 0.7982, 0.9598], ["O", 0.8916, 0.2158, 0.652], ["O", 0.447, 0.12, 0.6964], ["N", 0.8323, 0.9118, 0.7049], ["O", 0.5564, 0.6707, 0.9037], ["N", 0.0139, 0.3359, 0.7991], ["Ti", 0.8276, 0.0404, 0.6785], ["N", 0.0536, 0.6405, 0.9043], ["N", 0.931, 0.0108, 0.7984], ["N", 0.8417, 0.6865, 0.6641], ["Al", 0.5307, 0.6083, 0.8265], ["O", 0.7777, 0.1143, 0.8265], ["O", 0.3994, 0.1793, 0.8619], ["O", 0.6628, 0.3074, 0.6568], ["Al", 0.156, 0.3952, 0.8287], ["Ti", 0.8934, 0.8378, 0.7791], ["Al", 0.5318, 0.1666, 0.8391], ["O", 0.7064, 0.93, 0.8707], ["Al", 0.6886, 0.3348, 0.8929], ["O", 0.2732, 0.8583, 0.7142], ["O", 0.1152, 0.8121, 0.8607], ["O", 0.5121, 0.0117, 0.856], ["Al", 0.604, 0.2599, 0.7664], ["O", 0.3792, 0.6825, 0.6579], ["N", 0.1779, 0.2822, 0.9567], ["Al", 0.2182, 0.7628, 0.8838], ["O", 0.8571, 0.4602, 0.8112], ["Al", 0.5358, 0.7021, 0.9409], ["O", 0.6779, 0.3162, 0.962], ["O", 0.4939, 0.9931, 0.6546], ["O", 0.193, 0.0057, 0.8127], ["O", 0.8302, 0.5775, 0.8605], ["Al", 0.0377, 0.6578, 0.9441], ["O", 0.5288, 0.8408, 0.7577], ["O", 0.0229, 0.658, 0.7105], ["O", 0.6199, 0.5572, 0.7996], ["O", 0.7096, 0.7086, 0.8439], ["Ti", 0.0009, 0.027, 0.7294], ["O", 0.3288, 0.5449, 0.8229], ["O", 0.8875, 0.0181, 0.9189], ["O", 0.9774, 0.4888, 0.9616], ["Al", 0.1937, 0.1349, 0.9424], ["Ti", 0.4529, 0.9286, 0.7407], ["Ti", 0.7519, 0.9452, 0.8302], ["O", 0.3944, 0.4591, 0.7601], ["Al", 0.2759, 0.4134, 0.929], ["O", 0.4978, 0.4781, 0.8547], ["O", 0.0743, 0.5931, 0.7586], ["Al", 0.6637, 0.6169, 0.6799], ["Al", 0.7467, 0.0037, 0.9391], ["O", 0.2009, 0.2575, 0.8371], ["O", 0.6984, 0.2865, 0.8562], ["O", 0.8559, 0.1068, 0.7474], ["O", 0.3985, 0.7283, 0.9577], ["Al", 0.9504, 0.4476, 0.7803], ["Ti", 0.8717, 0.3167, 0.8341], ["O", 0.358, 0.1711, 0.9613], ["O", 0.9537, 0.9989, 0.8533], ["O", 0.2899, 0.1507, 0.6549], ["O", 0.4883, 0.0206, 0.9631], ["Ti", 0.2741, 0.987, 0.6875], ["Al", 0.083, 0.0739, 0.8262], ["Al", 0.9595, 0.7089, 0.8822], ["Al", 0.132, 0.7924, 0.7426], ["Al", 0.067, 0.5316, 0.7223], ["Al", 0.8364, 0.3293, 0.9479], ["O", 0.9287, 0.3626, 0.7121], ["O", 0.3106, 0.335, 0.7056], ["Al", 0.6361, 0.8103, 0.7297], ["O", 0.7972, 0.3237, 0.7613], ["N", 0.5622, 0.6285, 0.7115], ["N", 0.354, 0.906, 0.9046], ["O", 0.2358, 0.754, 0.8148], ["O", 0.624, 0.4183, 0.7497], ["Al", 0.3755, 0.8661, 0.9426], ["O", 0.0147, 0.1866, 0.6957], ["O", 0.9712, 0.0109, 0.6527], ["N", 0.0214, 0.8823, 0.7493], ["O", 0.591, 0.116, 0.7434], ["N", 0.9452, 0.7401, 0.8063], ["Al", 0.9721, 0.1759, 0.7774], ["Al", 0.8602, 0.9347, 0.885], ["Al", 0.3603, 0.0746, 0.8951], ["O", 0.0051, 0.5111, 0.657], ["O", 0.1805, 0.3496, 0.6552], ["O", 0.9017, 0.6935, 0.9585], ["Al", 0.2971, 0.2903, 0.7455], ["O", 0.6572, 0.469, 0.9031], ["Ti", 0.1909, 0.2044, 0.6788], ["O", 0.1775, 0.4852, 0.9163], ["O", 0.1165, 0.1979, 0.7543], ["N", 0.7124, 0.8333, 0.9583], ["O", 0.1873, 0.505, 0.7007], ["Al", 0.9997, 0.6575, 0.6726], ["O", 0.5495, 0.7888, 0.8222], ["O", 0.8469, 0.3506, 0.9098], ["O", 0.0416, 0.9842, 0.9608], ["O", 0.5366, 0.1911, 0.911], ["O", 0.5271, 0.8631, 0.7065], ["N", 0.1282, 0.0267, 0.7002], ["Ti", 0.5789, 0.5458, 0.7576], ["Ti", 0.3918, 0.5319, 0.6874], ["Al", 0.5069, 0.8501, 0.669], ["N", 0.5117, 0.1745, 0.8006], ["Al", 0.335, 0.069, 0.785], ["O", 0.4624, 0.528, 0.9556], ["Al", 0.3618, 0.7204, 0.8268], ["O", 0.2941, 0.907, 0.7657], ["N", 0.0278, 0.3985, 0.8574], ["Al", 0.7828, 0.2034, 0.7323], ["Ti", 0.6513, 0.6042, 0.8829], ["O", 0.5843, 0.9234, 0.9215], ["N", 0.8585, 0.7784, 0.9007], ["Ti", 0.7904, 0.5927, 0.8223], ["O", 0.3172, 0.338, 0.9004], ["Al", 0.9754, 0.8818, 0.675], ["Al", 0.3493, 0.3134, 0.8647], ["Ti", 0.0255, 0.3549, 0.678], ["Al", 0.5134, 0.1821, 0.9488], ["N", 0.1269, 0.8394, 0.6596], ["Al", 0.5952, 0.1555, 0.6764], ["O", 0.7201, 0.7564, 0.7587], ["O", 0.6755, 0.8921, 0.6544], ["Ti", 0.8805, 0.8446, 0.9403], ["O", 0.2103, 0.0571, 0.9109], ["N", 0.5028, 0.5157, 0.6588], ["O", 0.3475, 0.7309, 0.8664], ["O", 0.722, 0.1227, 0.695], ["Al", 0.0358, 0.4609, 0.8959], ["O", 0.8127, 0.1637, 0.9596], ["Al", 0.129, 0.8217, 0.8215], ["Ti", 0.5118, 0.8937, 0.8815], ["O", 0.3572, 0.1809, 0.756]]}, "structure_after_r2scan": {"lattice_angstrom": [[9.567, 5.524, 0.0], [-9.567, 5.524, 0.0], [0.0, 0.0, 45.539]], "sites_fractional": [["Ga", 0.996, 0.5014, 0.6157], ["Ga", 0.1575, 0.8353, 0.6186], ["Ga", 0.9945, 0.0031, 0.6128], ["Ga", 0.1649, 0.3362, 0.6144], ["Ga", 0.3312, 0.6649, 0.6169], ["Ga", 0.328, 0.1667, 0.6158], ["Ga", 0.495, 0.4995, 0.6177], ["Ga", 0.665, 0.8393, 0.6142], ["Ga", 0.4959, 0.9999, 0.6128], ["Ga", 0.6611, 0.3299, 0.6182], ["Ga", 0.8264, 0.6694, 0.619], ["Ga", 0.835, 0.1737, 0.613], ["N", 0.1657, 0.6705, 0.6035], ["N", 0.3264, 0.9991, 0.6023], ["N", 0.1634, 0.1695, 0.6009], ["N", 0.3315, 0.5015, 0.6017], ["N", 0.4947, 0.8315, 0.601], ["N", 0.4962, 0.3335, 0.6028], ["N", 0.663, 0.6691, 0.6029], ["N", 0.829, 0.0039, 0.5999], ["N", 0.6645, 0.1673, 0.601], ["N", 0.8271, 0.5016, 0.6036], ["N", 0.9922, 0.8327, 0.6018], ["N", 0.002, 0.341, 0.6004], ["Ga", 0.1671, 0.6677, 0.5601], ["Ga", 0.3312, 0.9994, 0.5593], ["Ga", 0.1668, 0.1674, 0.5585], ["Ga", 0.3339, 0.5007, 0.5592], ["Ga", 0.499, 0.8324, 0.5586], ["Ga", 0.4999, 0.3336, 0.5599], ["Ga", 0.6669, 0.6666, 0.5598], ["Ga", 0.8326, 0.0003, 0.558], ["Ga", 0.6666, 0.1675, 0.5587], ["Ga", 0.8319, 0.5004, 0.5602], ["Ga", 0.9987, 0.832, 0.5594], ["Ga", 0.001, 0.3351, 0.5582], ["N", 0.0, 0.5, 0.545], ["N", 0.1667, 0.8333, 0.545], ["N", 0.0, 0.0, 0.545], ["N", 0.1667, 0.3333, 0.545], ["N", 0.3333, 0.6667, 0.545], ["N", 0.3333, 0.1667, 0.545], ["N", 0.5, 0.5, 0.545], ["N", 0.6667, 0.8333, 0.545], ["N", 0.5, 0.0, 0.545], ["N", 0.6667, 0.3333, 0.545], ["N", 0.8333, 0.6667, 0.545], ["N", 0.8333, 0.1667, 0.545], ["Ga", 0.0, 0.5, 0.5021], ["Ga", 0.1667, 0.8333, 0.5021], ["Ga", 0.0, 0.0, 0.5021], ["Ga", 0.1667, 0.3333, 0.5021], ["Ga", 0.3333, 0.6667, 0.5021], ["Ga", 0.3333, 0.1667, 0.5021], ["Ga", 0.5, 0.5, 0.5021], ["Ga", 0.6667, 0.8333, 0.5021], ["Ga", 0.5, 0.0, 0.5021], ["Ga", 0.6667, 0.3333, 0.5021], ["Ga", 0.8333, 0.6667, 0.5021], ["Ga", 0.8333, 0.1667, 0.5021], ["N", 0.1667, 0.6667, 0.488], ["N", 0.3333, 1.0, 0.488], ["N", 0.1667, 0.1667, 0.488], ["N", 0.3333, 0.5, 0.488], ["N", 0.5, 0.8333, 0.488], ["N", 0.5, 0.3333, 0.488], ["N", 0.6667, 0.6667, 0.488], ["N", 0.8333, 1.0, 0.488], ["N", 0.6667, 0.1667, 0.488], ["N", 0.8333, 0.5, 0.488], ["N", 0.0, 0.8333, 0.488], ["N", 1.0, 0.3333, 0.488], ["Ga", 0.1667, 0.6667, 0.445], ["Ga", 0.3333, 1.0, 0.445], ["Ga", 0.1667, 0.1667, 0.445], ["Ga", 0.3333, 0.5, 0.445], ["Ga", 0.5, 0.8333, 0.445], ["Ga", 0.5, 0.3333, 0.445], ["Ga", 0.6667, 0.6667, 0.445], ["Ga", 0.8333, 1.0, 0.445], ["Ga", 0.6667, 0.1667, 0.445], ["Ga", 0.8333, 0.5, 0.445], ["Ga", 0.0, 0.8333, 0.445], ["Ga", 1.0, 0.3333, 0.445], ["N", 0.0, 0.5, 0.431], ["N", 0.1667, 0.8333, 0.431], ["N", 0.0, 0.0, 0.431], ["N", 0.1667, 0.3333, 0.431], ["N", 0.3333, 0.6667, 0.431], ["N", 0.3333, 0.1667, 0.431], ["N", 0.5, 0.5, 0.431], ["N", 0.6667, 0.8333, 0.431], ["N", 0.5, 0.0, 0.431], ["N", 0.6667, 0.3333, 0.431], ["N", 0.8333, 0.6667, 0.431], ["N", 0.8333, 0.1667, 0.431], ["Ga", 0.0, 0.5, 0.388], ["Ga", 0.1667, 0.8333, 0.388], ["Ga", 0.0, 0.0, 0.388], ["Ga", 0.1667, 0.3333, 0.388], ["Ga", 0.3333, 0.6667, 0.388], ["Ga", 0.3333, 0.1667, 0.388], ["Ga", 0.5, 0.5, 0.388], ["Ga", 0.6667, 0.8333, 0.388], ["Ga", 0.5, 0.0, 0.388], ["Ga", 0.6667, 0.3333, 0.388], ["Ga", 0.8333, 0.6667, 0.388], ["Ga", 0.8333, 0.1667, 0.388], ["N", 0.1667, 0.6667, 0.3739], ["N", 0.3333, 1.0, 0.3739], ["N", 0.1667, 0.1667, 0.3739], ["N", 0.3333, 0.5, 0.3739], ["N", 0.5, 0.8333, 0.3739], ["N", 0.5, 0.3333, 0.3739], ["N", 0.6667, 0.6667, 0.3739], ["N", 0.8333, 1.0, 0.3739], ["N", 0.6667, 0.1667, 0.3739], ["N", 0.8333, 0.5, 0.3739], ["N", 0.0, 0.8333, 0.3739], ["N", 1.0, 0.3333, 0.3739], ["H", 0.3333, 1.0, 0.3515], ["H", 0.1667, 0.1667, 0.3515], ["H", 0.3333, 0.5, 0.3515], ["H", 0.5, 0.8333, 0.3515], ["H", 0.6667, 0.6667, 0.3515], ["H", 0.6667, 0.1667, 0.3515], ["H", 0.8333, 0.5, 0.3515], ["H", 0.0, 0.8333, 0.3515], ["H", 1.0, 0.3333, 0.3515], ["Ga", 0.0031, 0.4981, 0.0024], ["Ga", 0.1741, 0.8316, 0.9997], ["Ga", 0.0092, 0.9999, 0.0017], ["Ga", 0.1732, 0.327, 0.995], ["Ga", 0.3417, 0.6674, 0.998], ["Ga", 0.3398, 0.1676, 0.0036], ["Ga", 0.5039, 0.5026, 0.9984], ["Ga", 0.6761, 0.8323, 0.9997], ["Ga", 0.5033, 0.0003, 0.0035], ["Ga", 0.6736, 0.3356, 0.0022], ["Ga", 0.8418, 0.6682, 0.9996], ["Ga", 0.8357, 0.1652, 0.0003], ["N", 0.1737, 0.6642, 0.0138], ["N", 0.3345, 0.9968, 0.0158], ["N", 0.1724, 0.1663, 0.0152], ["N", 0.3334, 0.4983, 0.0127], ["N", 0.5077, 0.8333, 0.0139], ["N", 0.5072, 0.3378, 0.0144], ["N", 0.6757, 0.6671, 0.0142], ["N", 0.8408, 0.0019, 0.0138], ["N", 0.6716, 0.1668, 0.0155], ["N", 0.8374, 0.5023, 0.0152], ["N", 0.0079, 0.8317, 0.0146], ["N", 0.0051, 0.3305, 0.0126], ["Ga", 0.1685, 0.6668, 0.0568], ["Ga", 0.3323, 0.9989, 0.058], ["Ga", 0.1669, 0.1676, 0.0573], ["Ga", 0.3324, 0.4993, 0.0557], ["Ga", 0.5007, 0.8322, 0.0569], ["Ga", 0.5012, 0.3353, 0.0572], ["Ga", 0.6678, 0.6663, 0.0567], ["Ga", 0.8339, 0.0001, 0.0569], ["Ga", 0.6676, 0.1669, 0.0579], ["Ga", 0.8336, 0.5011, 0.0576], ["Ga", 0.001, 0.8327, 0.0571], ["Ga", 0.0016, 0.3325, 0.0562], ["N", 0.0, 0.5, 0.0711], ["N", 0.1667, 0.8333, 0.0711], ["N", 0.0, 0.0, 0.0711], ["N", 0.1667, 0.3333, 0.0711], ["N", 0.3333, 0.6667, 0.0711], ["N", 0.3333, 0.1667, 0.0711], ["N", 0.5, 0.5, 0.0711], ["N", 0.6667, 0.8333, 0.0711], ["N", 0.5, 0.0, 0.0711], ["N", 0.6667, 0.3333, 0.0711], ["N", 0.8333, 0.6667, 0.0711], ["N", 0.8333, 0.1667, 0.0711], ["Ga", 0.0, 0.5, 0.1141], ["Ga", 0.1667, 0.8333, 0.1141], ["Ga", 0.0, 0.0, 0.1141], ["Ga", 0.1667, 0.3333, 0.1141], ["Ga", 0.3333, 0.6667, 0.1141], ["Ga", 0.3333, 0.1667, 0.1141], ["Ga", 0.5, 0.5, 0.1141], ["Ga", 0.6667, 0.8333, 0.1141], ["Ga", 0.5, 0.0, 0.1141], ["Ga", 0.6667, 0.3333, 0.1141], ["Ga", 0.8333, 0.6667, 0.1141], ["Ga", 0.8333, 0.1667, 0.1141], ["N", 0.1667, 0.6667, 0.1281], ["N", 0.3333, 1.0, 0.1281], ["N", 0.1667, 0.1667, 0.1281], ["N", 0.3333, 0.5, 0.1281], ["N", 0.5, 0.8333, 0.1281], ["N", 0.5, 0.3333, 0.1281], ["N", 0.6667, 0.6667, 0.1281], ["N", 0.8333, 1.0, 0.1281], ["N", 0.6667, 0.1667, 0.1281], ["N", 0.8333, 0.5, 0.1281], ["N", 0.0, 0.8333, 0.1281], ["N", 1.0, 0.3333, 0.1281], ["Ga", 0.1667, 0.6667, 0.1711], ["Ga", 0.3333, 1.0, 0.1711], ["Ga", 0.1667, 0.1667, 0.1711], ["Ga", 0.3333, 0.5, 0.1711], ["Ga", 0.5, 0.8333, 0.1711], ["Ga", 0.5, 0.3333, 0.1711], ["Ga", 0.6667, 0.6667, 0.1711], ["Ga", 0.8333, 1.0, 0.1711], ["Ga", 0.6667, 0.1667, 0.1711], ["Ga", 0.8333, 0.5, 0.1711], ["Ga", 0.0, 0.8333, 0.1711], ["Ga", 1.0, 0.3333, 0.1711], ["N", 0.0, 0.5, 0.1852], ["N", 0.1667, 0.8333, 0.1852], ["N", 0.0, 0.0, 0.1852], ["N", 0.1667, 0.3333, 0.1852], ["N", 0.3333, 0.6667, 0.1852], ["N", 0.3333, 0.1667, 0.1852], ["N", 0.5, 0.5, 0.1852], ["N", 0.6667, 0.8333, 0.1852], ["N", 0.5, 0.0, 0.1852], ["N", 0.6667, 0.3333, 0.1852], ["N", 0.8333, 0.6667, 0.1852], ["N", 0.8333, 0.1667, 0.1852], ["Ga", 0.0, 0.5, 0.2281], ["Ga", 0.1667, 0.8333, 0.2281], ["Ga", 0.0, 0.0, 0.2281], ["Ga", 0.1667, 0.3333, 0.2281], ["Ga", 0.3333, 0.6667, 0.2281], ["Ga", 0.3333, 0.1667, 0.2281], ["Ga", 0.5, 0.5, 0.2281], ["Ga", 0.6667, 0.8333, 0.2281], ["Ga", 0.5, 0.0, 0.2281], ["Ga", 0.6667, 0.3333, 0.2281], ["Ga", 0.8333, 0.6667, 0.2281], ["Ga", 0.8333, 0.1667, 0.2281], ["N", 0.1667, 0.6667, 0.2422], ["N", 0.3333, 1.0, 0.2422], ["N", 0.1667, 0.1667, 0.2422], ["N", 0.3333, 0.5, 0.2422], ["N", 0.5, 0.8333, 0.2422], ["N", 0.5, 0.3333, 0.2422], ["N", 0.6667, 0.6667, 0.2422], ["N", 0.8333, 1.0, 0.2422], ["N", 0.6667, 0.1667, 0.2422], ["N", 0.8333, 0.5, 0.2422], ["N", 0.0, 0.8333, 0.2422], ["N", 1.0, 0.3333, 0.2422], ["H", 0.3333, 1.0, 0.2646], ["H", 0.1667, 0.1667, 0.2646], ["H", 0.3333, 0.5, 0.2646], ["H", 0.5, 0.8333, 0.2646], ["H", 0.6667, 0.6667, 0.2646], ["H", 0.6667, 0.1667, 0.2646], ["H", 0.8333, 0.5, 0.2646], ["H", 0.0, 0.8333, 0.2646], ["H", 1.0, 0.3333, 0.2646], ["O", 0.1885, 0.7951, 0.9594], ["O", 0.8817, 0.2056, 0.652], ["O", 0.4303, 0.0863, 0.6976], ["N", 0.8296, 0.9014, 0.7023], ["O", 0.5301, 0.6668, 0.9044], ["N", 0.9843, 0.3246, 0.7976], ["Ti", 0.8182, 0.0336, 0.6788], ["N", 0.033, 0.635, 0.9039], ["N", 0.9007, 0.9975, 0.7972], ["N", 0.8287, 0.6814, 0.6632], ["Al", 0.5017, 0.5997, 0.8258], ["O", 0.7476, 0.1026, 0.8255], ["O", 0.3719, 0.1752, 0.8619], ["O", 0.6417, 0.2907, 0.6567], ["Al", 0.1252, 0.3848, 0.8269], ["Ti", 0.8612, 0.8235, 0.7789], ["Al", 0.5002, 0.1587, 0.8382], ["O", 0.6807, 0.9222, 0.8703], ["Al", 0.6475, 0.3267, 0.8912], ["O", 0.2435, 0.8352, 0.7153], ["O", 0.0896, 0.8099, 0.861], ["O", 0.4834, 0.0055, 0.8555], ["Al", 0.583, 0.2498, 0.7662], ["O", 0.3671, 0.6743, 0.6577], ["N", 0.177, 0.2798, 0.9564], ["Al", 0.1947, 0.7595, 0.8829], ["O", 0.8298, 0.4527, 0.8101], ["Al", 0.5255, 0.6825, 0.9428], ["O", 0.6743, 0.3098, 0.9613], ["O", 0.4895, 0.9821, 0.6535], ["O", 0.1653, 0.9963, 0.812], ["O", 0.804, 0.5681, 0.8616], ["Al", 0.0257, 0.6607, 0.9441], ["O", 0.4788, 0.8175, 0.758], ["O", 0.9956, 0.6425, 0.71], ["O", 0.597, 0.5521, 0.7994], ["O", 0.6804, 0.698, 0.8442], ["Ti", 0.9849, 0.0133, 0.7292], ["O", 0.2987, 0.5355, 0.822], ["O", 0.8697, 0.0163, 0.9178], ["O", 0.9622, 0.4954, 0.9624], ["Al", 0.1914, 0.1286, 0.9457], ["Ti", 0.4227, 0.9224, 0.7398], ["Ti", 0.7255, 0.9359, 0.8295], ["O", 0.3696, 0.4477, 0.7603], ["Al", 0.1593, 0.3406, 0.9219], ["O", 0.4657, 0.4692, 0.8537], ["O", 0.0525, 0.5873, 0.7585], ["Al", 0.6528, 0.6246, 0.6803], ["Al", 0.728, 0.0024, 0.938], ["O", 0.1698, 0.2456, 0.833], ["O", 0.6661, 0.2804, 0.8547], ["O", 0.8305, 0.0919, 0.7463], ["O", 0.3868, 0.7141, 0.9569], ["Al", 0.9252, 0.4399, 0.7796], ["Ti", 0.8377, 0.3049, 0.8324], ["O", 0.354, 0.1641, 0.9631], ["O", 0.9239, 0.989, 0.8519], ["O", 0.2823, 0.1412, 0.6554], ["O", 0.4815, 0.0148, 0.9634], ["Ti", 0.2525, 0.9653, 0.6879], ["Al", 0.0525, 0.0619, 0.8244], ["Al", 0.9341, 0.7033, 0.8824], ["Al", 0.1059, 0.7775, 0.7441], ["Al", 0.0488, 0.5243, 0.7221], ["Al", 0.8441, 0.3333, 0.9444], ["O", 0.9149, 0.3517, 0.7125], ["O", 0.2929, 0.3238, 0.7054], ["Al", 0.5864, 0.7879, 0.732], ["O", 0.7747, 0.3164, 0.7602], ["N", 0.5373, 0.6189, 0.7111], ["N", 0.3299, 0.8982, 0.9046], ["O", 0.2049, 0.7441, 0.8153], ["O", 0.5984, 0.4068, 0.7498], ["Al", 0.3758, 0.8626, 0.9413], ["O", 0.0025, 0.1775, 0.696], ["O", 0.972, 0.0107, 0.6528], ["N", 0.994, 0.8662, 0.75], ["O", 0.5712, 0.1055, 0.7439], ["N", 0.9148, 0.7309, 0.8073], ["Al", 0.9457, 0.1641, 0.7761], ["Al", 0.8349, 0.9282, 0.8843], ["Al", 0.3387, 0.0684, 0.895], ["O", 0.9916, 0.5014, 0.6569], ["O", 0.1737, 0.3442, 0.6558], ["O", 0.8918, 0.6998, 0.9584], ["Al", 0.2728, 0.2799, 0.745], ["O", 0.608, 0.4541, 0.9015], ["Ti", 0.1768, 0.1893, 0.6784], ["O", 0.0347, 0.3876, 0.9211], ["O", 0.0922, 0.1865, 0.754], ["N", 0.7007, 0.838, 0.9578], ["O", 0.1697, 0.4969, 0.7008], ["Al", 0.9803, 0.645, 0.6722], ["O", 0.5207, 0.7789, 0.8219], ["O", 0.802, 0.3512, 0.9077], ["O", 0.0315, 0.9838, 0.9612], ["O", 0.5103, 0.182, 0.9109], ["O", 0.512, 0.8592, 0.7065], ["N", 0.1173, 0.0156, 0.7009], ["Ti", 0.5534, 0.5339, 0.7574], ["Ti", 0.3731, 0.5166, 0.6859], ["Al", 0.4982, 0.8394, 0.6691], ["N", 0.4856, 0.1667, 0.7999], ["Al", 0.3093, 0.0617, 0.7845], ["O", 0.5104, 0.5384, 0.9603], ["Al", 0.3324, 0.7106, 0.8263], ["O", 0.2683, 0.9, 0.7656], ["N", 0.9947, 0.3911, 0.855], ["Al", 0.7607, 0.192, 0.7321], ["Ti", 0.6173, 0.5972, 0.8824], ["O", 0.5648, 0.9309, 0.9206], ["N", 0.8352, 0.7741, 0.9011], ["Ti", 0.7623, 0.5813, 0.823], ["O", 0.24, 0.3352, 0.8911], ["Al", 0.9617, 0.8738, 0.6752], ["Al", 0.313, 0.3039, 0.8612], ["Ti", 0.014, 0.3459, 0.679], ["Al", 0.5089, 0.1771, 0.9489], ["N", 0.114, 0.8266, 0.6595], ["Al", 0.5794, 0.1396, 0.6762], ["O", 0.6873, 0.7487, 0.7582], ["O", 0.6656, 0.8762, 0.6548], ["Ti", 0.8672, 0.8476, 0.94], ["O", 0.1995, 0.0672, 0.9118], ["N", 0.4951, 0.5115, 0.6587], ["O", 0.3216, 0.7239, 0.8661], ["O", 0.7095, 0.1138, 0.6948], ["Al", 0.9776, 0.4483, 0.892], ["O", 0.8072, 0.1643, 0.9585], ["Al", 0.1001, 0.8142, 0.8217], ["Ti", 0.4883, 0.8889, 0.8808], ["O", 0.3287, 0.1674, 0.7548]]}, "definitions": "The barrier for holes is the channel's valence edge less the insulator's, and that for electrons is the insulator's conduction edge less the channel's. By our own rule, the glass's valence edge passes over one filled level for every 20 anions, which in oxides usually puts it 0.2 to 0.7 eV under the highest, and with nitrogen can put it further. Its conduction edge passes over up to as many empty levels that are spread over fewer than ten atoms.", "run_times": ["r²SCAN and HSE06 on the channel's crystal (4 atoms): 11 s on 16 vCPUs (Intel Xeon).", "melt, quench and vibrations of the glass with PET-MAD, 6 runs (125 atoms): 2,879 to 2,995 s each on 4 vCPUs (AMD EPYC).", "r²SCAN relaxation of the glass in the DFT code, 6 runs (125 atoms): 216 to 622 s each on 16 vCPUs (Intel Xeon).", "levels of the glass in the DFT code, once with HSE06 and twice with dielectric-dependent PBE0, 6 runs (125 atoms): 297 to 568 s each on 16 vCPUs (Intel Xeon).", "melt and quench of the insulator on the channel with PET-MAD, 10 runs (301 atoms): 1,548 to 1,839 s each on 16 vCPUs (AMD EPYC).", "r²SCAN relaxation of the stack in the DFT code, 10 runs (391 atoms): 313 to 808 s each on 16 vCPUs (Intel Xeon)."]}